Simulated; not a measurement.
{"formula": "MoRh4Pt4", "space_group": "P1", "property": "plasma frequency and Fermi velocity", "method": {"name": "r²SCAN", "program": "The DFT code and BoltzTraP2 26.3.1", "known_error": "In our tests on 28 metals, its plasma frequencies missed the measured ones by 13% in the median and were mostly too high, most of all in the magnets Fe and FeSn, at 1.7 and 2.6 times the measured."}, "notes": ["BoltzTraP2 interpolated the bands from 13231 irreducible k-points. The sums over the Fermi surface are at 300 K, without spin–orbit coupling. The plasma frequency is Drude's, unscreened. All electrons are taken to have one mean free path λ, which isn't calculated. Correlations that make electrons heavier are left out."], "caution": "The crystal's structure or ground state is in some doubt; see the notes after the results.", "values": {"plasma_frequency_eV": 3.94, "rms_fermi_velocity_1e5_m_per_s": 2.88, "resistivity_times_mean_free_path_1e-16_ohm_m2": 10.0, "lowest_plasma_frequency_eV": 3.55, "highest_plasma_frequency_eV": 4.19, "resistivity_times_mean_free_path_along_best_axis_1e-16_ohm_m2": 9.12, "resistivity_times_mean_free_path_along_worst_axis_1e-16_ohm_m2": 11.8}, "structure": {"cell": {"a": 4.751, "b": 4.757, "c": 6.105, "alpha": 82.68, "beta": 74.92, "gamma": 80.54}, "sites": [["Mo", "1a", 0, 0, 0], ["Rh", "1a", 0.1149, 0.2195, 0.5595], ["Rh", "1a", 0.6834, 0.3142, 0.3298], ["Rh", "1a", 0.7917, 0.5424, 0.8935], ["Rh", "1a", 0.8958, 0.7686, 0.4404], ["Pt", "1a", 0.2245, 0.4418, 0.1097], ["Pt", "1a", 0.3341, 0.6665, 0.6657], ["Pt", "1a", 0.4547, 0.8818, 0.2212], ["Pt", "1a", 0.565, 0.1018, 0.7741]], "relaxed_in": "r²SCAN", "starting_structure": "a calculated one from the Alexandria database"}, "ground_state": {"method": "r²SCAN", "program": "dft", "energy_above_hull_meV_per_atom": 39, "magnetic_order": "none"}, "notes_on_the_results": {"notes": ["The plasma frequency is 4.19 eV at 14° from [1−1−1], 4.06 at 9° from [110] and 3.55 at 10° from [01−1], with a root mean square of 3.94. On their own k-mesh, these sums have 1.04 states per eV and atom at the Fermi level.", "The resistivity times λ is 9.12 × 10⁻¹⁶ Ω m² at 18° from the normal to the bc plane, 9.53 at 24° from b and 11.8 at 16° from [01−1], with a harmonic mean of 10.0.", "The remaining notes are on the crystal's structure and ground state.", "Another structure of this formula, one built by analogy with a form of MoPd₄Pt₄, in space group I4/mmm, lies 30 meV per atom below the crystal."]}, "run_times": {"this_property": ["r²SCAN single point with band energies, 27 runs (9 atoms, 320 k-points): from 16 s (bands at 302 k-points) to 48 s (bands at 1,035 k-points) on 16 vCPUs, summing to 16 min.", "BoltzTraP2, band interpolation and Boltzmann transport, 3 runs (9 atoms, 9 bands): from 5 s (302 irreducible k-points) to 38 s (2,282 irreducible k-points) on 4 vCPUs (AMD EPYC), summing to 51 s.", "BoltzTraP2, band interpolation and Boltzmann transport, 2 runs (9 atoms): 2.2 min (9 bands, 6,211 irreducible k-points) and 8.9 min (10 bands, 13,231 irreducible k-points) on 32 vCPUs.", "Together these used 10 vCPU-hours."]}}